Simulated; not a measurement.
{"title": "Oxidant's insertion, on α-cristobalite SiO₂(101) with 4.9 single silanols per nm²: first SiH₂(NEt₂)₂ binds at O–H and loses NEt₂ as HNEt₂; and in this step O₃ enters a C–H bond of the grafted group's NEt₂", "sort": "oxidant's insertion", "process": "Steps of this sort occur in a co-reactant's half-cycle of atomic layer deposition. These molecules and this surface are one of many combinations that were calculated for comparison, and need not be a working process.", "equation": "O–SiH₂(NEt₂)* + O₃ → O–SiH₂(NEtCHMe–OOOH)*", "notation": "A star marks what is bound to the surface. The atoms before a grafted atom count the surface's hydrogens that its ligands have taken, and it may be bonded to more. NEt₂ is diethylamido.", "surface": "α-cristobalite SiO₂(101) with 4.9 single silanols per nm², carrying the product of O–H* + SiH₂(NEt₂)₂ → O–SiH₂(NEt₂)* + HNEt₂. Its Si atom is bonded to one O of the face's own", "molecules": ["SiH₂(NEt₂)₂, bis(diethylamino)silane (BDEAS)", "O₃, ozone"], "method": {"slab": "The slab was cut from the bulk crystal, with two sheets of tetrahedra. Its lowest layers are held at the bulk's places, and their cut bonds are capped with H. Its top was annealed with the learned potential PET-MAD-S 1.6, and r²SCAN+rVV10 then chose among several forms. The cell has r²SCAN+rVV10's own lattice constants. For this record DFT relaxed all but the 40 held atoms of the slab's 129 (Si₃₃C₄H₂₇NO₆₄), in a periodic cell of 12.86 by 12.86 Å at 99° (1.63 nm²) that is 25 Å high.", "dft": "Plane-wave PAW DFT in our DFT code, with a cutoff of 540 eV (around which the plane waves fade out), the Γ point alone, Gaussian smearing of 0.01 eV and a dipole correction. Each gas is one molecule in a box, at the same cutoff. Structures were converged on r²SCAN+rVV10's own forces, to 0.03 eV/Å unless a doubt says otherwise, by our optimiser, in which a learned potential only chooses the next point. Each energy is then a single point with a search for lower electronic states, magnetic ones included. The values in HSE06-D3(BJ), rev-vdW-DF2 and RPBE are such single points on r²SCAN+rVV10's structures, and not those methods' own minima or saddles. RPBE has no dispersion term, so can put a state that dispersion binds, as it does a large adsorbed molecule, far too high.", "search": "Paths were searched with the potential PET-MAD (PET-MAD-S 1.6, learned from r²SCAN without spin), with D3(BJ) added. From 4 choices of reacting atoms it relaxed 431 poses with the bonds half made, tried to climb from 59 of them to saddles, and drove the bonds from 30 other starts, and found 25 paths, repeats included. A second learned potential made 181 further searches for saddles and relaxed 200 poses of the adsorbed gas. The path that is given began as the second potential's proposal. 7 of the lowest paths were then tried in DFT. Each saddle has a negative curvature in DFT, and was followed down on both sides. A lower path, or another reaction altogether, may exist. Any barrier between the gas and the path's start wasn't searched for in DFT.", "clusters": "A value “on a cluster” is the slab's in HSE06-D3(BJ), plus the named method's less HSE06-D3(BJ)'s on C2H11NO4Si, which is cut from each structure around the reacting atoms, with H on its 5 cut bonds. A gas is its own cluster. Those runs are our DFT code's, all-electron and scalar-relativistic, with the functionals in x2c-TZVPPall with added diffuse functions, and with no counterpoise correction. CCSD(T) is on restricted Hartree–Fock orbitals, with a frozen core and frozen natural orbitals, in x2c-TZVPPall, and MP2 adds the step to x2c-QZVPPall with diffuse functions, without extrapolating. Whatever the cluster leaves out, such as most of a molecule's binding by dispersion, stays the hybrid's. As a test of the cut, the change from r²SCAN+rVV10 to HSE06-D3(BJ) in the barrier differs by 0.03 eV between cluster and slab, or 16% of that value.", "zero_point_terms": "They are harmonic, from the vibrations of 13 atoms at and around the reacting bonds, with all the others held. Each is for r²SCAN+rVV10's own states, and needn't suit a method whose value is between others."}, "known_errors": ["This sort of step hasn't been checked against measurements. Where 17 of our saddles' energies from the gas were set against experiments, mostly for small molecules on silicon and metals, r²SCAN+rVV10 was off by 0.38 eV on average (70% of their mean size), and too low in 16. On the same structures the error was 0.30 eV (55%) in rev-vdW-DF2, 0.28 eV (51%) in RPBE.", "In 97 random steps of this kind, searched with one potential, a second search with twice the tries found a path more than 0.1 eV lower, or one with no barrier, in 16, where barriers averaged 0.9 eV. Three slower ones hadn't ended, and neither search can find a mechanism that wasn't among its routes.", "On our structures, mostly of non-metals, VASP's single points repeated 133 of r²SCAN+rVV10's barriers to 0.008 eV on average (1% of their mean size), and 159 reaction energies to 0.012 eV (1%). A finer k-mesh moved such values by under 0.01 eV on average (under 1%), and by 0.17 eV at most.", "Energies are electronic ones, extrapolated to no smearing, with no zero-point, thermal or entropy terms and no spin–orbit coupling. They hold for this slab and coverage, and the slab's size wasn't varied for this case."], "doubts": ["Ozone is partly a diradical, which one determinant describes poorly, so its barriers are less sure than the others'.", "Some of these results are doubtful; see the notes after them."], "reacting_bonds": {"site_and_mechanism": "at a CH₂ bonded to one C and one N", "bonds_to_form": ["C118–O130", "H126–O132"], "bonds_to_break": ["C118–H126"]}, "outcome": "Two saddles were found on the path.", "values": [{"quantity": "barrier", "definition": "The energy of saddle 2 less that of intermediate 1. It's the path's largest rise from a minimum to a later saddle. In RPBE, another of the path's saddles or minima gives a larger value, which is the one given.", "eV": {"r²SCAN+rVV10": 0.21, "CCSD(T) on a cluster": 0.31, "HSE06-D3(BJ)": 0.29, "rev-vdW-DF2": 0.17, "RPBE": 0.12, "ωB97M-V on a cluster": 0.37}, "agreement": "The slab's 3 methods with dispersion span 0.12 eV, or 57% of r²SCAN+rVV10's value.", "zero_point_term_to_add_eV": {"r²SCAN+rVV10": 0.02}}, {"quantity": "saddle's energy from the gas", "definition": "The energy of saddle 1 less that of the reactants apart. It's negative where the saddle lies below the gas's level.", "eV": {"r²SCAN+rVV10": -0.35, "CCSD(T) on a cluster": null, "HSE06-D3(BJ)": 0.08, "rev-vdW-DF2": -0.32, "RPBE": 0.09, "ωB97M-V on a cluster": null}, "agreement": "The slab's 3 methods with dispersion disagree on the sign, and span 0.43 eV, or 123% of r²SCAN+rVV10's value. RPBE, without dispersion, has the opposite sign to r²SCAN+rVV10.", "zero_point_term_to_add_eV": {"r²SCAN+rVV10": -0.05}}, {"quantity": "reverse barrier", "definition": "The energy of saddle 1 less that of the path's end. It's the largest such rise on the way back from the path's end.", "eV": {"r²SCAN+rVV10": 1.85, "CCSD(T) on a cluster": null, "HSE06-D3(BJ)": 2.26, "rev-vdW-DF2": 1.58, "RPBE": 1.61, "ωB97M-V on a cluster": null}, "agreement": "The slab's 3 methods with dispersion span 0.68 eV, or 37% of r²SCAN+rVV10's value.", "zero_point_term_to_add_eV": {"r²SCAN+rVV10": -0.15}}, {"quantity": "adsorption energy, with the surface already a radical", "definition": "The energy of the adsorbed complex less that of the reactants apart. In that state the surface already has unpaired spins, so the gas isn't merely adsorbed. Only places near the reacting sites were searched.", "eV": {"r²SCAN+rVV10": -0.51, "CCSD(T) on a cluster": null, "HSE06-D3(BJ)": -0.1, "rev-vdW-DF2": -0.42, "RPBE": -0.03, "ωB97M-V on a cluster": null}, "agreement": "The slab's 3 methods with dispersion agree on the sign, and span 0.41 eV, or 80% of r²SCAN+rVV10's value.", "zero_point_term_to_add_eV": {"r²SCAN+rVV10": -0.01}}, {"quantity": "reaction energy", "definition": "The energy of the path's end less that of the reactants apart. It's negative where the step releases energy. The product is the minimum in which this path ends, and may not be the lowest.", "eV": {"r²SCAN+rVV10": -2.19, "CCSD(T) on a cluster": null, "HSE06-D3(BJ)": -2.18, "rev-vdW-DF2": -1.9, "RPBE": -1.52, "ωB97M-V on a cluster": null}, "agreement": "The slab's 3 methods with dispersion agree on the sign, and span 0.29 eV, or 13% of r²SCAN+rVV10's value. RPBE, without dispersion, has the same sign as r²SCAN+rVV10.", "zero_point_term_to_add_eV": {"r²SCAN+rVV10": 0.1}}, {"quantity": "reaction energy to the lowest product found", "definition": "The same equation's energy, to the lowest product of a separate search over sites and conformers, which a learned potential proposed and DFT relaxed. No path to that product was calculated. This case's series take this value. Its route or site, before it relaxed: at a CH₂ bonded to one C and one N. In it C118 is bonded to H125, N117, O130 and C119; H126 is bonded to O132; O130 is bonded to O131 and C118; O132 is bonded to H126 and O131.", "eV": {"r²SCAN+rVV10": -2.58, "HSE06-D3(BJ)": -2.49, "rev-vdW-DF2": -2.24, "RPBE": -1.58}, "agreement": "The slab's 3 methods with dispersion agree on the sign, and span 0.34 eV, or 13% of r²SCAN+rVV10's value. RPBE, without dispersion, has the same sign as r²SCAN+rVV10."}], "rate_constants": {"about": "log₁₀ of rates in s⁻¹ over one saddle at one site, by harmonic transition-state theory. Each takes its method's energies, and r²SCAN+rVV10's quantum vibrations of the atoms that the zero-point terms cover, with those under 50 cm⁻¹ raised to that. The spread is that of the methods with dispersion. It isn't the whole error, since tunnelling, other paths, anharmonic motion and the other atoms' entropy are left out. None is given where a barrier is too low for the theory, or from a molecule that the method binds by under 3kT. They haven't been checked against measurements, and aren't rates of growth or etching.", "tables": [{"of": "From the gas over saddle 1. It's for a free site and an ideal gas at 1 Torr, and holds while adsorbed molecules mostly desorb again. None is given where they would mostly fill the site.", "rates": [{"celsius": 100, "log10_per_second": {"r²SCAN+rVV10": null, "HSE06-D3(BJ)": 0.4, "rev-vdW-DF2": null, "RPBE": 0.3}}, {"celsius": 200, "log10_per_second": {"r²SCAN+rVV10": null, "HSE06-D3(BJ)": 0.5, "rev-vdW-DF2": 4.8, "RPBE": 0.5}}, {"celsius": 300, "log10_per_second": {"r²SCAN+rVV10": 4.4, "HSE06-D3(BJ)": 0.7, "rev-vdW-DF2": 4.2, "RPBE": 0.6}, "spread_in_decades": 3.7}, {"celsius": 400, "log10_per_second": {"r²SCAN+rVV10": 4.0, "HSE06-D3(BJ)": 0.8, "rev-vdW-DF2": 3.8, "RPBE": 0.7}, "spread_in_decades": 3.2}]}, {"of": "Backwards from the path's end over saddle 1.", "rates": [{"celsius": 100, "log10_per_second": {"r²SCAN+rVV10": -10.2, "HSE06-D3(BJ)": -15.9, "rev-vdW-DF2": -6.7, "RPBE": -7.0}, "spread_in_decades": 9.2}, {"celsius": 200, "log10_per_second": {"r²SCAN+rVV10": -5.4, "HSE06-D3(BJ)": -9.8, "rev-vdW-DF2": -2.5, "RPBE": -2.8}, "spread_in_decades": 7.3}, {"celsius": 300, "log10_per_second": {"r²SCAN+rVV10": -2.2, "HSE06-D3(BJ)": -5.9, "rev-vdW-DF2": 0.2, "RPBE": -0.1}, "spread_in_decades": 6.1}, {"celsius": 400, "log10_per_second": {"r²SCAN+rVV10": 0.0, "HSE06-D3(BJ)": -3.1, "rev-vdW-DF2": 2.0, "RPBE": 1.8}, "spread_in_decades": 5.1}]}]}, "notes": ["CCSD(T) on a cluster gave no energy for the arriving gas, saddle 1 and the adsorbed complex. A closed shell or a doublet on the cluster can't stand for the slab's spin.", "ωB97M-V on a cluster gave no energy for the arriving gas, saddle 1 and the adsorbed complex. A closed shell or a doublet on the cluster can't stand for the slab's spin."], "states": {"about": "All of these are r²SCAN+rVV10's, unless a key names another method. An atom's number is its place in the cell, and a bonded neighbour is any atom within about 1.3 times the sum of the covalent radii, which at a saddle can be a mere contact. Energies count from the surface before the step, with any arriving gas far away. An imaginary wavenumber is from DFT's curvature along a direction that the optimiser's model gave, so its size is a lower limit. Atoms' moments are Hirshfeld's. A slab's gap and edges are those of the whole thin slab at its k-points, surface states and underside included, so they aren't the material's own. Where a molecule has no bound empty level, its LUMO is a state of its box. The dipole is the whole cell's, and is positive where its positive end is on top.", "in_order": [{"state": "the surface before the step", "is": "a minimum", "lengths_Å": {"C118–H126": 1.09}, "bonded_neighbours_Å": {"C118": "H126 1.09, H125 1.09, N117 1.48, C119 1.52", "H126": "C118 1.09"}, "bader_charges_e": {"C118": 0.37, "H126": 0.0}, "gap_eV": {"r²SCAN+rVV10": 5.18, "HSE06-D3(BJ)": 6.03}, "band_edges_from_the_vacuum_eV": {"r²SCAN+rVV10": {"highest_filled": -6.23, "lowest_empty": -1.04}, "HSE06-D3(BJ)": {"highest_filled": -6.9, "lowest_empty": -0.87}}, "dipole_e_Å": 0.4}, {"state": "the arriving gas", "is": "a molecule of O₃", "bonded_neighbours_Å": {"O130": "O131 1.27", "O132": "O131 1.27"}, "bader_charges_e": {"O130": -0.1, "O132": -0.1}, "moments_muB": {"molecule": 0.0, "O130": 0.34, "O132": -0.34}, "homo_lumo_gap_eV": {"r²SCAN+rVV10": 2.37, "HSE06-D3(BJ)": 4.42}}, {"state": "the adsorbed complex", "is": "a minimum off the path, the lowest that was found with the gas whole, which may lie at another site", "energy_eV": -0.51, "lengths_Å": {"O130–H102": 1.74, "O130–H125": 1.84}, "bonded_neighbours_Å": {"H102": "O98 0.98", "H125": "C118 1.13", "O130": "O131 1.32"}, "bader_charges_e": {"H102": 0.64, "H125": 0.11, "O130": -0.32, "sum over the atoms from the gas": -0.49}, "moments_muB": {"cell": 0.0, "N117": 0.3, "O132": -0.29, "O131": -0.23}, "gap_eV": {"r²SCAN+rVV10": 0.66, "HSE06-D3(BJ)": 1.09}, "dipole_e_Å": 0.63}, {"state": "the path's start", "is": "a minimum", "energy_eV": -0.35, "lengths_Å": {"C118–O130": 3.9, "H126–O132": 1.69, "C118–H126": 1.15}}, {"state": "saddle 1", "is": "a saddle", "energy_eV": -0.35, "lengths_Å": {"C118–O130": 3.83, "H126–O132": 1.5, "C118–H126": 1.19}, "angles_deg": {"H126–C118–O130": 36, "C118–H126–O132": 150}, "imaginary_wavenumber_per_cm": 75, "bonded_neighbours_Å": {"C118": "H125 1.09, H126 1.19, N117 1.40, C119 1.52", "H126": "C118 1.19", "O130": "O131 1.35", "O132": "O131 1.29"}, "bader_charges_e": {"C118": 0.4, "H126": 0.21, "O130": -0.41, "O132": -0.24, "sum over the atoms from the gas": -0.55}, "moments_muB": {"cell": 0.0, "N117": -0.21, "O130": 0.2, "O131": 0.2}, "gap_eV": {"r²SCAN+rVV10": 1.3, "HSE06-D3(BJ)": 2.09}, "dipole_e_Å": 0.5}, {"state": "intermediate 1", "is": "a minimum", "energy_eV": -1.74, "lengths_Å": {"C118–O130": 3.94, "H126–O132": 0.97, "C118–H126": 4.48}, "bonded_neighbours_Å": {"C118": "H125 1.09, N117 1.29, C119 1.46", "H126": "O132 0.97", "O130": "H104 1.15, O131 1.42", "O132": "H126 0.97, O131 1.45"}, "bader_charges_e": {"C118": 0.73, "H126": 0.59, "O130": -0.59, "O132": -0.59, "sum over the atoms from the gas": -1.32}, "gap_eV": {"r²SCAN+rVV10": 2.37, "HSE06-D3(BJ)": 3.79}, "dipole_e_Å": 0.89, "other_bonds_since_the_reactants": "H104–O130 formed, and O100–H104 parted"}, {"state": "saddle 2", "is": "a saddle", "energy_eV": -1.53, "lengths_Å": {"C118–O130": 2.26, "H126–O132": 0.97, "C118–H126": 4.31}, "angles_deg": {"H126–C118–O130": 33, "C118–H126–O132": 34}, "imaginary_wavenumber_per_cm": 71, "bonded_neighbours_Å": {"C118": "H125 1.08, N117 1.32, C119 1.48", "H126": "O132 0.97", "O130": "O131 1.39", "O132": "H126 0.97, O131 1.48"}, "bader_charges_e": {"C118": 0.69, "H126": 0.58, "O130": -0.5, "O132": -0.61, "sum over the atoms from the gas": -1.24}, "gap_eV": {"r²SCAN+rVV10": 3.14, "HSE06-D3(BJ)": 4.24}, "dipole_e_Å": 0.85}, {"state": "the path's end", "is": "a minimum", "energy_eV": -2.19, "lengths_Å": {"C118–O130": 1.49, "H126–O132": 0.97, "C118–H126": 3.8}, "bonded_neighbours_Å": {"C118": "H125 1.10, N117 1.42, O130 1.49, C119 1.51", "H126": "O132 0.97", "O130": "O131 1.43, C118 1.49", "O132": "H126 0.97, O131 1.43"}, "bader_charges_e": {"C118": 0.8, "H126": 0.58, "O130": -0.53, "O132": -0.54, "sum over the atoms from the gas": -1.16}, "gap_eV": {"r²SCAN+rVV10": 4.58, "HSE06-D3(BJ)": 5.88}, "dipole_e_Å": 0.42}]}, "structures": {"about": "Positions in Å of the reacting groups and the atoms that hold them, with the vacuum along +z. The slab is periodic in its plane, so two bonded atoms may be printed a cell apart. The minima and saddles are r²SCAN+rVV10's.", "the path's start": "N117 3.35 11.05 16.49; C118 2.20 11.58 17.11; C119 1.82 11.00 18.46; H125 2.29 12.67 17.16; H126 1.27 11.43 16.45; O130 -0.88 13.52 15.70; O131 -0.86 12.20 15.46; O132 -0.42 11.49 16.42", "saddle 1": "N117 3.26 11.12 16.47; C118 2.14 11.64 17.14; C119 1.75 11.00 18.46; H125 2.21 12.73 17.21; H126 1.14 11.52 16.49; O130 -0.84 13.56 15.69; O131 -0.77 12.24 15.41; O132 -0.35 11.53 16.40", "saddle 2": "N117 2.63 12.00 16.32; C118 1.65 12.79 16.74; C119 0.84 12.47 17.93; H125 1.71 13.82 16.40; H126 -2.26 11.16 15.93; O130 -0.24 12.94 15.51; O131 -0.67 11.71 15.05; O132 -1.33 10.97 16.14", "the path's end": "N117 3.89 11.45 16.82; C118 3.10 12.58 17.18; C119 2.49 12.54 18.57; H125 3.72 13.47 17.07; H126 -0.48 13.47 16.28; O130 2.06 12.92 16.18; O131 0.86 12.16 16.38; O132 -0.09 13.00 17.04"}, "notes_on_the_results": {"doubts": ["In the adsorbed complex the surface's own atoms have moments of 0.5 μB in all, where they had almost none. So an electron has already passed, or a bond has opened, and any value that counts from that state isn't from the unreacted gas.", "By intermediate 1, O100–H104 parted too. The equation doesn't show that, and the energies include it.", "The barrier counts from intermediate 1, in which a bond has already changed, and which lies 1.23 eV below the whole adsorbed gas."]}, "run_times": ["search for the lowest product with the learned potential PET-MAD and D3(BJ), 2 runs (132 to 145 atoms): 832 to 860 s each on 16 vCPUs (AMD EPYC).", "first guesses at the step's saddles with the learned potential PET-MAD and D3(BJ), 3 runs (132 to 145 atoms): 366 to 593 s each on 16 vCPUs (AMD EPYC, Intel Xeon).", "relaxations with a learned potential, and not DFT, 4 runs (129 to 132 atoms): 37 to 57 s each on one shared H100.", "checks of the proposed structures with the learned potential PET-MAD and D3(BJ), 4 runs (132 to 145 atoms): 39 to 383 s each on 8 vCPUs (AMD EPYC).", "r²SCAN+rVV10 relaxation in our DFT code, with the learned potential PET-MAD choosing the steps, 24 runs (112 to 132 atoms): 32 to 638 s each on 16 vCPUs (AMD EPYC, Intel Xeon).", "r²SCAN+rVV10 single point in our DFT code, with a search for lower electronic states, 29 runs (112 to 132 atoms): 43 to 652 s each on 16 vCPUs (AMD EPYC, AMD EPYC 9755, Intel Xeon, Intel Xeon 6975P-C, Intel Xeon Platinum 8488C).", "r²SCAN+rVV10 relaxation of a molecule in our DFT code, with the learned potential PET-MAD choosing the steps (33 atoms): 34 s on 16 vCPUs (AMD EPYC).", "r²SCAN+rVV10 single point of a molecule in our DFT code, with a search for lower electronic states (33 atoms): 33 s on 16 vCPUs (AMD EPYC).", "search for the step's paths with the learned potential PET-MAD and D3(BJ), 2 runs (132 atoms): 7,883 to 7,974 s each on 16 vCPUs (AMD EPYC, Intel Xeon).", "searches for saddles and their ends with a learned potential, and not DFT, 6 runs (132 atoms): 37 to 467 s each on one shared H100.", "turning groups about their bonds, with no energies, 2 runs: 2 to 3 s each on 4 vCPUs (AMD EPYC).", "r²SCAN+rVV10 relaxation of a molecule in our DFT code, with the learned potential PET-MAD choosing the steps, 2 runs (3 atoms): 18 to 55 s each on 8 vCPUs (AMD EPYC).", "r²SCAN+rVV10 single point of a molecule in our DFT code, with a search for lower electronic states, 2 runs (3 atoms): 31 to 55 s each on 8 vCPUs (AMD EPYC).", "r²SCAN+rVV10 search for saddles and their ends in our DFT code, with the learned potential PET-MAD choosing the steps, 4 runs (132 atoms): 1,789 to 19,158 s each on 16 vCPUs (AMD EPYC).", "rev-vdW-DF2 single point in our DFT code, with a search for lower electronic states, 6 runs (129 to 132 atoms): 41 to 423 s each on 16 vCPUs (AMD EPYC, Intel Xeon).", "RPBE single point in our DFT code, with a search for lower electronic states, 6 runs (129 to 132 atoms): 24 to 143 s each on 16 vCPUs (AMD EPYC, Intel Xeon).", "HSE06-D3(BJ) single point in our DFT code, with a search for lower electronic states, 3 runs (132 atoms): 17 to 23 s each on one H100.", "ωB97M-V single point in our DFT code, with a search for lower electronic states, 2 runs (132 atoms): 30 to 37 s each on one H100.", "rev-vdW-DF2 single point of a molecule in our DFT code, with a search for lower electronic states (3 atoms): 19 s on 8 vCPUs (AMD EPYC).", "RPBE single point of a molecule in our DFT code, with a search for lower electronic states (3 atoms): 10 s on 8 vCPUs (AMD EPYC).", "HSE06-D3(BJ) single point of a molecule in our DFT code, with a search for lower electronic states (3 atoms): 12 s on 8 vCPUs (AMD EPYC).", "ωB97M-V single point of a molecule in our DFT code, with a search for lower electronic states (3 atoms): 31 s on 8 vCPUs (AMD EPYC).", "HSE06-D3(BJ) single point in our DFT code, with a search for lower electronic states (129 atoms): 21 s on one H200.", "ωB97M-V single point in our DFT code, with a search for lower electronic states (129 atoms): 30 s on one H200.", "HSE06-D3(BJ) single point in our DFT code, with a search for lower electronic states, 2 runs (129 to 132 atoms): 254 to 326 s each on 16 vCPUs (Intel Xeon).", "ωB97M-V single point in our DFT code, with a search for lower electronic states (132 atoms): 1,416 s on 16 vCPUs (Intel Xeon).", "r²SCAN+rVV10 force constants by finite differences in our DFT code, 9 runs (129 to 132 atoms): 517 to 4,727 s each on 16 vCPUs (AMD EPYC, Intel Xeon).", "r²SCAN+rVV10 force constants by finite differences in our DFT code (3 atoms): 103 s on 8 vCPUs (AMD EPYC).", "rev-vdW-DF2 single points on 5 structures in our DFT code, with a search for lower electronic states (132 atoms): 394 s on 16 vCPUs (AMD EPYC).", "RPBE single points on 5 structures in our DFT code, with a search for lower electronic states (132 atoms): 239 s on 16 vCPUs (AMD EPYC).", "HSE06-D3(BJ) single points on 5 structures in our DFT code, with a search for lower electronic states (132 atoms): 175 s on one H100.", "single points of a molecule or a capped cluster in HSE06-D3(BJ), ωB97M-V, r²SCAN+rVV10, in a triple-zeta basis, in our DFT code, 4 runs (16 to 19 atoms): 11 to 25 s each on 8 vCPUs (Intel Xeon).", "CCSD(T) of a molecule or a capped cluster in a triple-zeta basis, with MP2 in a quadruple-zeta one, in our DFT code (16 atoms): 65 s on 8 vCPUs (Intel Xeon).", "CCSD(T) of a molecule or a capped cluster in a triple-zeta basis, with MP2 in a quadruple-zeta one, in our DFT code, 3 runs (19 atoms): 46 to 170 s each on 16 vCPUs (AMD EPYC, Intel Xeon)."]}